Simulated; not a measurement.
{"formula": "LiBiNpS4", "space_group": "Imma", "property": "Mössbauer parameters", "of": {"nucleus": "237Np"}, "method": {"name": "r²SCAN+rVV10", "program": "dft", "known_error": "In our tests its isomer shifts missed 6 measured ones by 6 mm/s on average, of a range of 92."}, "notes": ["The parameters are for atoms at rest. They are calculated with harder PAW data than usual. Velocities are for the γ ray of 59.54 keV. The coupling is eQVzz, for the ground level's tabulated quadrupole moment Q of +3886 mb (Stone, IAEA, INDC(NDS)-0833, 2021).", "The isomer shift is against NpAl₂, from the density at the nucleus by a straight line that is fitted to the measured shifts of 6 sites. So few sites, of which only one is in a metal, make the known error itself unsure. The one of Np(VI) was missed by 16 mm/s when it was left out of the fit. We haven't compared this nucleus's calculated couplings with measured ones.", "Spin–orbit coupling is left out, which can move the gradients at and beside Bi and Np. In our tests it moved some heavy elements' by next to nothing, and Bi's in Bi₂Se₃ by over half.", "The gradients are those of the magnetic state, whose order, uneven filling of the orbitals or slight distortion can give a site a gradient or an asymmetry that the structure's symmetry forbids.", "The remaining notes are on the crystal's structure and ground state.", "A partly filled 5f shell has several states in r²SCAN, and a calculation can end in one that is up to 0.1 eV per atom above the lowest, with another gap and another ranking of the magnetic orders.", "The ground state's moments on neptunium are the spins alone, without the orbital moments that spin–orbit coupling brings. The real moments on neptunium, and their order, may be quite different, or they may vanish.", "r²SCAN puts the filled 5f levels of neptunium too high and the empty ones too low, so the real gap may be much wider than r²SCAN's.", "r²SCAN+rVV10 can choose the wrong magnetic order, or give one to a crystal that really has none."], "values": {"sites": {"Np": {"isomer_shift_mm_per_s": -5, "quadrupole_coupling_mm_per_s": null}}}, "structure": {"cell": {"a": 7.908, "b": 8.015, "c": 11.289}, "sites": [["Li", "4e", 0, 0.25, 0.6274], ["Bi", "4c", 0.25, 0.25, 0.25], ["Np", "4a", 0, 0, 0], ["S", "8h", 0, 0.0019, 0.2367], ["S", "8i", 0.2328, 0.25, 0.0015]], "relaxed_in": "r²SCAN+rVV10", "starting_structure": "a calculated one from the Alexandria database"}, "ground_state": {"method": "r²SCAN+rVV10", "program": "dft", "energy_above_hull_meV_per_atom": 21, "magnetic_order": "antiferromagnetic"}, "notes_on_the_results": {"notes": ["At Np the calculation gives a quadrupole coupling eQVzz of +14.95 mm/s, from Vzz = +7.64 along a and η = 0.83, with Vzz in 10²¹ V/m².", "No quadrupole coupling is given as a value, since the f shell may be partly filled, and this calculation can't be relied on for which of its orbitals are filled.", "No hyperfine field is given, since at Np it usually comes mostly from the 5f electrons' orbital moment, which needs spin–orbit coupling."]}, "run_times": {"this_property": ["r²SCAN+rVV10 single point with electric field gradients (28 atoms, 64 k-points, spin-polarised, 800 eV cutoff): 17 min on 32 vCPUs (Intel Xeon)."]}}